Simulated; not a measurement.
{"formula": "ZnSiO3", "space_group": "C2/c", "property": "elastic stiffness", "method": {"name": "r²SCAN, from the stresses under strains of about 1% with the atoms relaxed, at 0 K", "program": "dft", "known_error": "In our tests of r²SCAN on semiconductors and insulators without moments, the bulk modulus was typically 6% from the measured one (167 crystals), and the shear modulus 4%, mostly too high (57)."}, "notes": ["The constants are the independent ones, in Voigt's notation, with x along a and y in the plane of a and b.", "The first three moduli are a polycrystal's, as Hill's means of Reuss's and Voigt's bounds, and they give the sound speeds and the Debye temperature. The hydrostatic bulk modulus is a single crystal's, in the limit of zero pressure. The minimum conductivity is Cahill's estimate of what vibrations alone would carry in the same solid fully disordered, at high temperature, and isn't the crystal's.", "An elastically stable crystal can still have unstable vibrations.", "The remaining notes are on the crystal's structure and ground state.", "The measured crystal that matches it was made under high pressure, and may be only metastable at normal pressure.", "The gap in r²SCAN is typically 20 to 30% too narrow, by our tests."], "caution": "Some of these results are doubtful; see the notes after them.", "values": {"bulk_modulus_GPa": 86.8, "shear_modulus_GPa": 51.9, "young_modulus_GPa": 130, "poisson_ratio": 0.25, "elastically_stable": true, "elastic_constants_GPa": {"C11": 126, "C12": 44.7, "C13": 63.5, "C22": 122, "C23": 92.4, "C33": 298, "C44": 67.9, "C55": 50.9, "C66": 48.7, "C15": 31.4, "C25": 26.1, "C35": 21.9, "C46": 14.3}, "density_g_per_cm3": 4.24, "hydrostatic_bulk_modulus_GPa": 68.3, "bulk_modulus_bounds_GPa": [68.3, 105], "shear_modulus_bounds_GPa": [47.2, 56.6], "universal_anisotropy_index": 1.5, "bulk_over_shear_modulus": 1.67, "young_moduli_along_x_y_z_GPa": [96.0, 84.0, 220], "linear_compressibilities_along_x_y_z_per_TPa": [7.35, 7.11, 0.19], "longitudinal_sound_speed_km_per_s": 6.07, "transverse_sound_speed_km_per_s": 3.5, "mean_sound_speed_km_per_s": 3.89, "debye_temperature_K": 519, "minimum_lattice_thermal_conductivity_W_per_m_K": 1.5}, "measured": ["Measured: bulk modulus 75 GPa (clinopyroxene HT-C2/c).", "Measured: bulk modulus 73.9 GPa (single crystal, single-crystal X-ray P-V data to 1.92 GPa).", "Measured on ZnSiO3 (ilmenite, R-3): density 5.253 g/cm³ (X-ray density, powder X-ray diffraction).", "Measured on ZnSiO3 (amorphous): density 3.86 g/cm³ (glass)."], "structure": {"cell": {"a": 9.8, "b": 9.204, "c": 5.294, "beta": 111.73}, "sites": [["Zn", "4e", 0, 0.109, 0.25], ["Zn", "4e", 0, 0.7661, 0.25], ["Si", "8f", 0.1976, 0.4154, 0.2334], ["O", "8f", 0.1207, 0.2606, 0.1253], ["O", "8f", 0.1231, 0.0865, 0.644], ["O", "8f", 0.1448, 0.4735, 0.4737]], "relaxed_in": "r²SCAN", "starting_structure": "a calculated one from the Materials Project"}, "ground_state": {"method": "r²SCAN", "program": "dft", "energy_above_hull_meV_per_atom": 28, "magnetic_order": "none"}, "notes_on_the_results": {"notes": ["The crystal is so anisotropic that its polycrystal's bulk modulus, and what follows from that, is only a rough guide.", "The remaining notes are on the crystal's structure and ground state.", "The crystal's relaxation began in space group P2_1/c with 40 atoms in the primitive cell, and ended within 0.03 Å of the higher symmetry of space group C2/c."]}, "run_times": {"this_property": ["r²SCAN relaxation in a fixed cell for the elastic constants, 9 runs (20 atoms, 90 k-points): from 15 s (1 step) to 80 s (5 steps) on 4 vCPUs, summing to 5.2 min."]}}